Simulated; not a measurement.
{"formula": "SrMnO2Br", "space_group": "Cmcm", "property": "magnetic ground state among collinear orders", "method": {"name": "r²SCAN+U (U = 1.7 eV on Mn)", "program": "dft", "known_error": "On oxides and halides with a U in our tests, it told rightly whether a magnet has a net moment or is an antiferromagnet in 158 of 184, missed measured ordered moments by 0.3 μB on average, and gave an order to 10 of 11 that really have none. Its competing phases and elements may have used any of our builds. Put on one zero, their energies agreed within 0.13 meV per atom in nine of ten, but about one magnetic run in fifty ended in another state."}, "notes": ["The moments are spins alone, and a site's is that within a sphere whose radius is about 0.4 of its atom's shortest bond.", "In our tests on oxides, the gap in r²SCAN with a U missed measured ones by 0.5 eV on average, and was about as often too wide as too narrow."], "caution": "Some of these results are doubtful; see the notes after them.", "values": {"magnetic_order": "antiferromagnetic", "kind_of_order_is_decided_in_this_method": true, "net_moment_μB_per_formula_unit": 0.0, "site_moments_μB": {"Mn": [3.22, -3.22]}, "list_of_orders": [{"order": "the ground state's order (spins opposed in all of the Mn–Mn pairs at 2.76 Å, all at 5.75 Å and half at 6.85 Å)", "energy_meV_per_magnetic_atom": -43}, {"order": "spins opposed in all of the Mn–Mn pairs at 2.76 Å, none at 5.75 Å and all at 6.85 Å", "energy_meV_per_magnetic_atom": -42}, {"order": "spins opposed in all of the Mn–Mn pairs at 2.76 Å, none at 5.75 Å and none at 6.85 Å", "energy_meV_per_magnetic_atom": -42}, {"order": "spins opposed in half of the Mn–Mn pairs at 2.76 Å, all at 5.75 Å and half at 6.85 Å", "energy_meV_per_magnetic_atom": -24}, {"order": "parallel spins", "energy_meV_per_magnetic_atom": 0}]}, "structure": {"cell": {"a": 5.764, "b": 12.438, "c": 5.478}, "sites": [["Sr", "4c", 0, 0.1136, 0.25], ["Mn", "4c", 0, 0.4921, 0.25], ["O", "8e", 0.2755, 0, 0], ["Br", "4c", 0, 0.7432, 0.25]], "relaxed_in": "r²SCAN+U (U = 1.7 eV on Mn)", "starting_structure": "a calculated one from the Alexandria database"}, "ground_state": {"method": "r²SCAN+U", "program": "dft", "energy_above_hull_meV_per_atom": 0}, "notes_on_the_results": {"notes": ["By their coarse meshes of k-points, the list's energies can be several meV off.", "Spins are opposed in all of the Mn–Mn pairs at 2.75 Å. The spins form alternating (112) layers, 2.4 Å apart.", "This is the lowest state found from nine collinear starts. The list's distances and energies, per Mn, are from rougher runs with fewer k-points, on the structure relaxed from parallel spins. With the two compared states relaxed and with the full k-points, this state lies 44 meV per Mn below parallel spins. The list leaves out further states, from −24 up.", "The electrons with a U may settle in several states, and this is the lowest that a search found in this cell."]}}